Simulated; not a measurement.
{"formula": "Ca2Cu3O5", "space_group": "Cmmm", "property": "refractive index and optical absorption", "method": {"name": "r²SCAN by independent particles, moved to HSE06's gap, without excitons, local fields, phonons or spin–orbit coupling", "program": "dft", "known_error": "We have no test on magnets, and in our tests on 54 other crystals with direct gaps over 1.2 eV, it missed the refractive index measured below the gap by 3% on average."}, "notes": ["The onsets share the error of HSE06's gap. In our tests on nine magnetic oxides of copper, HSE06's gap was always wider than the measured one, by 1.4 eV on average.", "The remaining notes are on the crystal's structure and ground state.", "r²SCAN can choose the wrong magnetic order, or give one to a crystal that really has none."], "caution": "Some of these results are doubtful; see the notes after them.", "values": {"refractive_index_at_long_wavelengths": 2.41, "electronic_permittivity": 5.79, "refractive_index_at_589_nm": 2.63, "refractive_index_at_589_nm_by_polarisation": {"along a": 3.13, "along b": 2.68, "along c": 1.93}, "birefringence_at_long_wavelengths": 0.888, "birefringence_at_589_nm": 1.202, "abbe_number": 7.2, "onset_of_direct_absorption_at_1_per_μm_eV": 3.33, "onset_above_band_gap_eV": 0.56, "onset_of_direct_absorption_at_10_per_μm_eV": 3.33, "direct_absorption_at_589_nm_per_μm": 0, "efficiency_of_an_ideal_solar_cell_0.5_μm_thick_by_direct_absorption_percent": 1.7}, "structure": {"cell": {"a": 3.857, "b": 19.075, "c": 3.193}, "sites": [["Ca", "4i", 0, 0.1005, 0], ["Cu", "2c", 0.5, 0, 0.5], ["Cu", "4j", 0, 0.3004, 0.5], ["O", "2d", 0, 0, 0.5], ["O", "4j", 0, 0.2, 0.5], ["O", "4j", 0, 0.3999, 0.5]], "relaxed_in": "r²SCAN", "starting_structure": "a calculated one, made by putting other elements into a structure from the Materials Project or the Crystallography Open Database and relaxing it with the learned potential PET-OMat"}, "ground_state": {"method": "r²SCAN", "program": "dft", "energy_above_hull_meV_per_atom": 28, "magnetic_order": "antiferromagnetic"}, "notes_on_the_results": {"notes": ["Every transition is moved up by 2.19 eV, which makes the least direct gap 3.33 eV, as in HSE06. The band gap in HSE06 is 2.77 eV, and without phonons nothing is absorbed between the two.", "The transition across r²SCAN's least direct gap is weak: its Kane energy 2|p|²/m is 0.23 eV, as a mean over polarisations (0.00 along a, 0.67 along b and 0.00 along c). The first transition at that point whose mean Kane energy is 1 eV or more lies 0.42 eV higher. But absorption is strong just above that gap, so the transition across the least direct gap doesn't describe the edge.", "Some polarisation reaches 1 per μm at 3.33 eV, and at 3.46 eV all of them do, a spread of 0.14 eV. By axis, it is first reached at 3.33 eV along a, 3.33 eV along b and 3.46 eV along c.", "Up to 10 eV, the mean ε₂, smoothed, has peaks of 21 at 3.7 eV, 3.0 at 5.1 eV and 3.6 at 8.2 eV.", "Sunlight (AM1.5G) offers 3.3 mA/cm² above the band gap of 2.77 eV, of which a film 500 nm thick on a mirror, with no reflection at its front, absorbs 0.8. With only the radiative loss of a perfect absorber with that gap, a film's efficiency would be 1.7%. That counts only direct absorption. With so indirect a gap a real film also absorbs with a phonon's help, as silicon does, and could be far more efficient. That is as uncertain as the absorption near the edge.", "The shift exceeds the gap that it corrects, so the strength of the absorption near the edge is uncertain. Where that absorption is strong, the index is uncertain too, even at long wavelengths. In a magnet one shift for all transitions is crude, and those within an ion's own shell, which colour many such crystals, are missing.", "The order of its spins splits polarisations that the given structure makes alike, so the spread of the onsets is unsure, and the birefringence may owe something to that order.", "The remaining notes are on the crystal's structure and ground state.", "Learned potentials relaxed some other structures of this formula and put them higher, and DFT didn't calculate them, so one may still be lower.", "Without a U, the gap in r²SCAN of a compound with moments on an open d shell can be several times too narrow."]}, "run_times": {"this_property": ["HSE06 single point with band energies (20 atoms, 32 k-points, bands at 2 k-points, spin-polarised): 4.1 min on 16 vCPUs (AMD EPYC).", "r²SCAN single point with independent-particle optics, 2 runs (20 atoms, 192 k-points, spin-polarised): 29 s (1 k-point for the optics, 46 empty bands) and 19 min (74 empty bands) on 16 vCPUs (AMD EPYC).", "Together these used 6.4 vCPU-hours."]}}